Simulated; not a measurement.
{"formula": "Cr2IrC", "space_group": "P6_3/mmc", "property": "relaxed structure and formation energy", "method": {"name": "r²SCAN", "program": "dft", "known_error": "On magnetic metals in our tests, it missed measured formation enthalpies by 0.08 eV per atom and volumes by 2% on average. Its competing phases and elements may have used any of our builds. Put on one zero, their energies agreed within 0.13 meV per atom in nine of ten, but about one magnetic run in fifty ended in another state."}, "notes": ["A learned potential took the relaxation's first steps, and DFT finished it. No distortion of lower symmetry was looked for, except any that an order of spins or orbitals brings, so the crystal may be unstable against one.", "The values with spin–orbit coupling rest on a further run, with no atom moved and the spins started along c. All the others leave it out.", "The hull is built from a list of measured and predicted phases of these elements, in the same method. Most of those were relaxed by a learned potential and then loosely by DFT, which in a few left the potential's cell as it was.", "In our tests the cohesive energies of 22 transition metals missed by 0.4 eV per atom on average, and a compound carries its elements' errors in proportion.", "The states at the Fermi level are averaged over about 0.1 eV.", "Our list of phases has no other structure of this formula, so none was compared.", "r²SCAN puts the magnetic metals Cr, Fe and Co too low in energy beside many of their compounds, so one that has been made can seem unstable, most of all where that element is among its competing phases. In our tests, the formation energies of CoSb, Co₂P, Zr₂Co, HfCo₂, FeGe, FeSi and Cr₃Si lay about 0.1 to 0.2 eV per atom above measured ones, but those of Pt's alloys with Cr or Fe (CrPt₃, FePt, FePt₃ and Fe₃Pt) lay about as far below.", "r²SCAN can give a metal moments that are too large, or that the real one lacks, and can choose the wrong order."], "caution": "Some of these results are doubtful; see the notes after them.", "values": {"formation_energy_eV_per_atom": -0.063, "energy_above_hull_meV_per_atom": 63, "cohesive_energy_eV_per_atom": 5.49, "band_gap_eV": 0.0, "states_at_fermi_level_per_eV_per_atom": 0.66, "unenhanced_sommerfeld_coefficient_mJ_per_K2_per_mol_of_atoms": 1.55, "density_g_per_cm3": 11.58, "volume_Å3_per_atom": 11.05, "magnetic_order": "antiferromagnetic", "kind_of_order_is_decided_in_this_method": true, "net_moment_μB_per_formula_unit": 0.0, "formation_energy_with_spin_orbit_eV_per_atom": -0.067, "band_gap_with_spin_orbit_eV": 0.0, "states_at_fermi_level_with_spin_orbit_per_eV_per_atom": 0.66, "dimensions_of_bonding": 3, "is_polar": false, "nearest_neighbours_Å": {"Cr–C": 1.98, "Cr–Ir": 2.67}, "neighbours": {"Cr": "3 C at 1.98 Å, 3 Ir at 2.67 Å and 9 Cr (6 at 2.79 and 3 at 2.81 Å)", "Ir": "6 Cr at 2.67 Å and 6 Ir at 2.79 Å [anticuboctahedron]", "C": "6 Cr at 1.98 Å [CCr₆ octahedron]"}, "lowest_mixture_of_other_formulas": [{"formula": "CrIr", "space_group": "Pmma", "share_of_atoms": 0.5, "formation_energy_eV_per_atom": -0.249, "structure_is_by_analogy": true}, {"formula": "Cr3C2", "space_group": "Pnma", "share_of_atoms": 0.417, "formation_energy_eV_per_atom": -0.004, "structure_is_from": "the Materials Project"}, {"formula": "C", "share_of_atoms": 0.083}], "energy_above_that_mixture_meV_per_atom": 63}, "structure": {"cell": {"a": 2.791, "c": 13.106}, "sites": [["Cr", "4f", "1/3", "2/3", 0.588], ["Ir", "2c", "1/3", "2/3", 0.25], ["C", "2a", 0, 0, 0]], "relaxed_in": "r²SCAN", "before_relaxation": {"source": "a calculated one, made by putting other elements into a structure from the Materials Project or the Crystallography Open Database and relaxing it with the learned potential PET-OMat", "space_group": "P6_3/mmc", "cell": {"a": 2.812, "c": 12.73}, "sites": [["Cr", "4f", "1/3", "2/3", 0.5838], ["Ir", "2c", "1/3", "2/3", 0.25], ["C", "2a", 0, 0, 0]]}}, "notes_on_the_results": {"notes": ["Through its 3 C, Cr shares edges with 3 Cr, and corners with 9 Cr (Cr–C–Cr 90 to 180°). That count leaves out Ir.", "The formation energy is relative to antiferromagnetic bcc Cr, fcc Ir and graphite.", "In its magnetic order, a distortion shifts atoms by up to 0.04 Å, which is averaged out in the structure that is given."]}, "run_times": {"relaxation_and_ground_state": ["r²SCAN single point, 24 runs: from 7 s (8 atoms, 588 k-points, light settings) to 34 s (8 atoms, 1,156 k-points, spin-polarised) on 4 vCPUs (AMD EPYC), summing to 7.0 min.", "r²SCAN single point, 14 runs (16 atoms, spin-polarised): from 9 s (294 k-points, light settings) to 26 s (504 k-points) on 16 vCPUs (AMD EPYC), summing to 3.2 min.", "r²SCAN relaxation (8 atoms, 507 k-points, 5 steps): 11 s on 4 vCPUs (AMD EPYC).", "r²SCAN relaxation, 14 runs: from 7 s (8 atoms, 1,296 k-points, 4 steps) to 42 s (16 atoms, 224 k-points, spin-polarised, 10 steps) on 16 vCPUs (AMD EPYC), summing to 4.5 min.", "r²SCAN single point with band energies (16 atoms, 504 k-points, bands at 252 k-points, spin-polarised): 35 s on 16 vCPUs (AMD EPYC).", "r²SCAN single point with density of states (16 atoms, 120 k-points, 960-point k-mesh for the density of states, spin-polarised): 18 s on 16 vCPUs (AMD EPYC).", "r²SCAN+SOC single point with density of states (16 atoms, 120 k-points, 960-point k-mesh for the density of states): 93 s on 16 vCPUs (AMD EPYC).", "Together these used 3.2 vCPU-hours."]}}